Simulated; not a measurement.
{"formula": "Cm2Cu2I", "space_group": "P-6m2", "property": "orbital make-up of the electronic states", "method": {"name": "r²SCAN+rVV10, with Löwdin's projections of the states", "program": "our DFT code", "known_error": "In our tests on 61 crystals, our DFT code and VASP agreed within 0.05 eV on a centre and 1 point on a share nine times in ten, but another choice of orbitals often changes a share by 10 to 60% of itself, and typically moves a centre by 0.1 eV, or by 0.3 for an early metal's d and 0.7 for a metal's p."}, "notes": ["Our DFT code projects the states on free atoms' orbitals, made orthogonal by Löwdin's method, and our own script averages over energy, so counts and shares are approximate.", "A shell's centre is the mean energy of the middle 80% of its filled states, over all its element's atoms, and its marks are the means around their 10% and 90% points. Its count includes its share of the bonds, so a formally empty shell has one too.", "Energies are from the Fermi level, and states are counted down to −12 eV, or −17 for Cm 6d and I 5p. A shell may have gaps between its marks, so its centre is a mean and needn't be a level. Weight in a distant band can pull a mark far out, and the centre too.", "In reality the 5f states of Cm are much changed by spin–orbit coupling and by correlation, which are left out, so their figures are only a rough guide.", "Densities of states are of both spins, and are converged to about 5%, except beside narrow peaks and in dips. Those at the Fermi level are averaged over about 0.1 eV, so beside a steep edge they take in its tail.", "The rest of the states lies in shells that aren't named, such as most elements' outer s, or in no orbital, as between the atoms. Most metals' empty p shells aren't projected on, so their neighbours' counts and shares take in part of that weight.", "The d shell of Cm is wide enough to take in part of the neighbours' states, so its weight in the filled states and at the Fermi level can be too high.", "These states are calculated without spin–orbit coupling, which would split I 5p.", "The remaining notes are on the crystal's structure and ground state.", "Nearly all the compounds of Cm from which the hull is built are copies of like elements' compounds, so a missing competing phase is likelier than usual."], "caution": "The crystal's structure or ground state is in some doubt; see the notes after the results.", "values": {"filled_shells": {"Cm 6d": {"electrons_per_atom": 2.3, "centre_eV": -2.58, "lower_mark_eV": -6.2, "upper_mark_eV": -0.2}, "Cm 5f": {"electrons_per_atom": 7.1, "centre_eV": -3.94, "lower_mark_eV": -4.3, "upper_mark_eV": -3.5}, "Cu 3d": {"electrons_per_atom": 9.6, "centre_eV": -3.46, "lower_mark_eV": -4.4, "upper_mark_eV": -2.5}, "I 5p": {"electrons_per_atom": 5.2, "centre_eV": -5.03, "lower_mark_eV": -6.2, "upper_mark_eV": -3.5}}, "states_at_the_fermi_level_per_eV_per_atom": 0.44, "mean_states_per_eV_per_atom_in_ranges_from_the_fermi_level": {"−1.5 to 0 eV": 0.47, "−0.3 to 0 eV": 0.65, "0 to 0.3 eV": 0.34, "0 to 1.5 eV": 1.88}, "shares_at_the_fermi_level_percent": {"Cm 6d": 64, "Cm 5f": 11, "Cu 3d": 5, "I 5p": 2, "the rest": 18}, "states_at_the_fermi_level_per_eV_per_atom_of_its_element": {"Cm 6d": 0.71, "Cm 5f": 0.12, "Cu 3d": 0.056, "I 5p": 0.041}}, "structure": {"cell": {"a": 4.143, "c": 8.374}, "sites": [["Cm", "2g", 0, 0, 0.2061], ["Cu", "1c", "1/3", "2/3", 0], ["Cu", "1e", "2/3", "1/3", 0], ["I", "1d", "1/3", "2/3", 0.5]], "relaxed_in": "r²SCAN+rVV10", "starting_structure": "a calculated one, made by putting other elements into a structure from the Materials Project or the Crystallography Open Database, with its cell estimated from like compounds, by learned potentials and a fit to DFT's volumes"}, "ground_state": {"method": "r²SCAN+rVV10", "program": "our DFT code", "energy_above_hull_meV_per_atom": 0, "magnetic_order": "antiferromagnetic"}, "notes_on_the_results": {"notes": ["Within 1.5 eV of the Fermi level the density of states, per eV and atom and averaged over about 0.1 eV, is highest (6.32) at +1.40 eV. Within 1.5 eV of the Fermi level it is lowest (0.28) at −1.10 eV.", "The remaining notes are on the crystal's structure and ground state.", "A non-collinear magnetic order, of which none was calculated, is likely to be lower.", "r²SCAN+rVV10 can choose the wrong magnetic order in a metal."]}, "run_times": {"this_property": ["Our DFT code, r²SCAN+rVV10 single point with density of states (10 atoms, 225 k-points, 1,152-point k-mesh for the density of states, spin-polarised): 2.7 min on 16 vCPUs (Intel Xeon)."]}}